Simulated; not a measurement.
{"formula": "InPaI6", "space_group": "C2/m", "property": "one free layer's structure and bands, and the energy to peel it off the crystal", "method": {"name": "r²SCAN+rVV10, with HSE06 for the gap that is marked so", "program": "dft", "known_error": "In our tests its exfoliation energies lay within the wide scatter of measurements for three crystals and 35% under the one measurement for a fourth, the gaps of 11 monolayers were on average a fifth narrower than tunnelling spectra give on a substrate (which itself narrows them), and the ionisation energies of three dichalcogenides were within 0.15 eV of the usual values on a substrate, so that with the narrow gaps their affinities came out 0.4 to 0.6 eV too large, while wide-gap BN's ionisation energy was 1.5 eV too small. Those tests were all without HSE06."}, "notes": ["Here k is in the reciprocal vectors of the layer's cell.", "The layer's other figures leave out spin–orbit coupling.", "The shortest contact between the crystal's layers is I–I.", "The layer was relaxed with about 14 Å of vacuum between its images, keeping its symmetry, and wasn't tested for distortions or unstable vibrations. Its cell is converged to about 0.3% by its stress, with any steps made between relaxations in fixed cells.", "The space group and the ground state are the bulk crystal's, as are the sizes of the errors in the later notes, though their warnings about the method hold for the layer too.", "The remaining notes are on the crystal's structure and ground state.", "Few compounds of Pa have been made, so a missing competing phase is likelier than usual.", "Where empty 5f levels set the gap, that in r²SCAN+rVV10 can be far narrower than a hybrid functional's, and we haven't tested it against measurement.", "With spin–orbit coupling a gap in r²SCAN+rVV10 is usually too narrow, so it needn't be nearer the real one than the gap without."], "caution": "Some of these results are doubtful; see the notes after them.", "structure": {"free_layer": {"layer_group_in_its_standard_setting": "cmmm", "cell": {"a": 7.844, "b": 7.844, "gamma": 106.53}, "columns": ["element", "x", "y", "height_Å"], "atoms": [["In", 0.0, 0.0, 0.0], ["Pa", 0.5, 0.5, 0.0], ["I", 0.2759, 0.2759, -2.069], ["I", 0.7241, 0.7241, -2.069], ["I", 0.2663, 0.7337, 0.0], ["I", 0.7337, 0.2663, 0.0], ["I", 0.2759, 0.2759, 2.069], ["I", 0.7241, 0.7241, 2.069]], "relaxed_in": "r²SCAN+rVV10"}, "bulk_crystal": {"cell": {"a": 7.939, "b": 12.377, "c": 7.67, "beta": 106.4}, "sites": [["In", "2a", 0, 0, 0], ["Pa", "2d", 0, 0.5, 0.5], ["I", "4i", 0.2432, 0, 0.7099], ["I", "8j", 0.2063, 0.3325, 0.7418]], "relaxed_in": "r²SCAN+rVV10", "starting_structure": "a calculated one from the Alexandria database"}}, "values": {"exfoliation_energy_meV_per_Å2": 11.8, "exfoliation_energy_meV_per_atom": 86, "layer_band_gap_eV": 0.96, "layer_gap_is_direct": null, "layer_least_direct_gap_eV": 0.96, "layer_least_direct_gap_at": "k = (0.5, 0)", "layer_band_gap_hse06_eV": 1.71, "layer_band_gap_with_spin_orbit_eV": 0.82, "layer_ionisation_energy_eV": 5.84, "layer_electron_affinity_eV": 4.88, "layer_magnetic_order": "none", "layer_thickness_between_outermost_nuclei_Å": 4.14, "layer_strain_when_freed_percent": {"least": -1.4, "greatest": 2.4}, "layer_spacing_in_the_crystal_Å": 6.19, "shortest_contact_between_layers_Å": 4.14}, "ground_state": {"method": "r²SCAN+rVV10", "program": "dft", "energy_above_hull_meV_per_atom": 22, "magnetic_order": "none"}, "notes_on_the_results": {"notes": ["The layer's gap comes out indirect, with its valence top at k = (0.5, 0) and its conduction bottom at k = (0.5, −0.5), but by under 0.1 eV, too little for the method to settle.", "In HSE06, by the DFT code, at the same positions and without spin–orbit coupling, the layer's gap is 1.71 eV, indirect by 0.10 eV. The crystal's gap in HSE06 is 1.68 eV.", "In the DFT code's r²SCAN+rVV10, the layer's gap is 0.82 eV with spin–orbit coupling and 0.96 eV without."]}, "run_times": {"this_property": ["r²SCAN+rVV10 single point, 6 runs (8 atoms): from 19 s (16 k-points, cell with vacuum) to 52 s (96 k-points) on 4 vCPUs (Intel Xeon), summing to 3.1 min.", "r²SCAN+rVV10 single point, 2 runs (8 atoms, 96 k-points): 7 to 8 s each on 16 vCPUs (AMD EPYC).", "r²SCAN+rVV10 relaxation in a fixed cell, 7 runs (8 atoms, 16 k-points, cell with vacuum): from 8 s to 35 s (both of those: 4 steps) on 16 vCPUs, summing to 1.7 min.", "r²SCAN+rVV10 single point with band energies, 4 runs (8 atoms, 16 k-points, cell with vacuum): from 11 s to 42 s (both of those: bands at 34 k-points) on 16 vCPUs, summing to 86 s.", "HSE06 single point with band energies (8 atoms, 9 k-points, bands at 3 k-points, cell with vacuum): 3.9 min on 32 vCPUs (Intel Xeon).", "HSE06 single point with band energies (8 atoms, 45 k-points, bands at 7 k-points): 3.2 min on 16 vCPUs (AMD EPYC).", "r²SCAN+rVV10+SOC single point with band energies, 2 runs (8 atoms, 16 k-points, cell with vacuum): 17 s (bands at 12 k-points) and 22 s (with a search for the band edges over many further k-points) on 16 vCPUs (AMD EPYC).", "Together these used 4.2 vCPU-hours."]}}